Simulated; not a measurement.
{"formula": "Tl2InSbCl6", "space_group": "R3", "property": "refractive index and optical absorption", "method": {"name": "r²SCAN+rVV10 by independent particles, moved to HSE06's gap, without excitons, local fields, phonons or spin–orbit coupling", "program": "dft", "known_error": "In our tests on 54 crystals with direct gaps over 1.2 eV, it missed the refractive index measured below the gap by 3% on average, while Abbe numbers were about a quarter too high, and absorption near the edge was often only half the measured."}, "notes": ["If p, d or f levels of Tl and Sb form a band edge, spin–orbit coupling mixes them, which can brighten a weak or forbidden transition, though not one that parity forbids.", "The onsets share the error of HSE06's gap. In our tests on 150 semiconductors to which it gave 1 to 4 eV, HSE06 missed the measured gap by 0.3 eV on average, and was up to about 1 eV too narrow in ionic ones.", "In our tests on five halides of Tl or Pb, HSE06's gap with the coupling was 0.4 to 1.0 eV narrower than the measured one.", "Coordinates of k are in the reciprocal axes of the conventional cell.", "The remaining notes are on the crystal's structure and ground state.", "Without spin–orbit coupling, the gap in r²SCAN+rVV10 of a halide of Tl or Pb is typically about 10% too narrow.", "With spin–orbit coupling a gap in r²SCAN+rVV10 is usually too narrow, so it needn't be nearer the real one than the gap without."], "caution": "Some of these results are doubtful; see the notes after them.", "values": {"refractive_index_at_long_wavelengths": 2.2, "electronic_permittivity": 4.83, "refractive_index_at_589_nm": 2.36, "refractive_index_at_589_nm_by_polarisation": {"across c": 2.36, "along c": 2.37}, "birefringence_at_long_wavelengths": 0.006, "birefringence_at_589_nm": 0.01, "abbe_number": 7.8, "onset_of_direct_absorption_at_1_per_μm_eV": 3.08, "onset_above_band_gap_eV": 0.27, "onset_of_direct_absorption_at_10_per_μm_eV": 3.1, "direct_absorption_at_589_nm_per_μm": 0, "efficiency_of_an_ideal_solar_cell_0.5_μm_thick_by_direct_absorption_percent": 3.3}, "structure": {"cell": {"a": 8.055, "c": 15.949}, "sites": [["Tl", "3a", 0, 0, 0], ["Tl", "3a", 0, 0, 0.4695], ["In", "3a", 0, 0, 0.2505], ["Sb", "3a", 0, 0, 0.7354], ["Cl", "9b", -0.0289, 0.3798, 0.4746], ["Cl", "9b", 0.101, 0.6904, 0.3071]], "relaxed_in": "r²SCAN+rVV10", "starting_structure": "a calculated one from the Alexandria database"}, "ground_state": {"method": "r²SCAN+rVV10", "program": "dft", "energy_above_hull_meV_per_atom": 141, "magnetic_order": "none"}, "notes_on_the_results": {"notes": ["Every transition is moved up by 0.46 eV, which makes the least direct gap 3.08 eV, as in HSE06. The band gap in HSE06 is 2.81 eV, and without phonons nothing is absorbed between the two.", "The transition across r²SCAN+rVV10's least direct gap, at a point near k = (0.01, 0.56, 0.73), is weak: its Kane energy 2|p|²/m is 0.69 eV, as a mean over polarisations (0.80 across c and 0.48 along c). The first transition at that point whose mean Kane energy is 1 eV or more lies 0.32 eV higher. But absorption is strong just above that gap, so the transition across the least direct gap doesn't describe the edge.", "Up to 10 eV, the mean ε₂, smoothed by 0.1 eV, has peaks of 6.1 at 3.4 eV, 4.3 at 4.6 eV and 8.1 at 6.3 eV.", "Sunlight (AM1.5G) offers 3.0 mA/cm² above the band gap of 2.81 eV, of which a film 500 nm thick on a mirror, with no reflection at its front, absorbs 1.4 by direct transitions. With only the radiative loss of a perfect absorber with that gap, a film's efficiency would be 3.3%.", "Spin–orbit coupling, which is left out, narrows the least direct gap by 0.29 eV, and may move the onsets by as much.", "The remaining notes are on the crystal's structure and ground state.", "The crystal's relaxation moved far from the starting structure."]}, "run_times": {"this_property": ["HSE06 single point with band energies (10 atoms, 50 k-points, bands at 4 k-points): 35 s on 16 vCPUs (Intel Xeon).", "r²SCAN+rVV10 single point with independent-particle optics (10 atoms, 4×4×4 k-mesh, 101 bands, k·p interpolation between the k-points): 25 s on 4 vCPUs (Intel Xeon).", "r²SCAN+rVV10 single point with independent-particle optics (10 atoms, 4×4×4 k-mesh, 1 k-point for the optics, 23 empty bands): 57 s on 4 vCPUs (Intel Xeon).", "Together these used 15 vCPU-minutes."]}}